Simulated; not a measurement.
{"formula": "Mn2ZnGa", "space_group": "P4/mmm", "property": "magnetic ground state among collinear orders", "method": {"name": "r²SCAN", "program": "dft", "known_error": "On metals of V to Ni other than oxides and halides in our tests, it told rightly whether a magnet has a net moment or is an antiferromagnet in 82 of 96, made strong magnets' net moments 14% too large on average, and gave moments to 13 of 22 that have no magnetic order. Its competing phases and elements may have used any of our builds. Put on one zero, their energies agreed within 0.13 meV per atom in nine of ten, but about one magnetic run in fifty ended in another state."}, "notes": ["The moments are spins alone, and a site's is that within a sphere whose radius is about 0.4 of its atom's shortest bond.", "Plain r²SCAN's moments in the antiferromagnetic metals that we tested were about right where the measured ones are large, but 1 to 2 μB too high where those are about 2 μB or less. Plain r²SCAN also gives moments, small or large, to many metals that have no magnetic order.", "r²SCAN's large moments on Mn made several metals' volumes over 5% too large in our tests."], "caution": "Some of these results are doubtful; see the notes after them.", "structure": {"cell": {"a": 3.956, "c": 3.64}, "sites": [["Mn", "2e", 0, 0.5, 0.5], ["Zn", "1a", 0, 0, 0], ["Ga", "1c", 0.5, 0.5, 0]], "relaxed_in": "r²SCAN", "starting_structure": "a calculated one from the Alexandria database"}, "values": {"magnetic_order": "antiferromagnetic", "kind_of_order_is_decided_in_this_method": true, "net_moment_μB_per_formula_unit": 0.0, "site_moments_μB": {"Mn": [3.65, -3.65]}, "list_of_orders": [{"order": "the ground state's order (spins opposed in half of the Mn–Mn pairs at 2.78 Å, all at 3.65 Å and half at 3.94 Å)", "energy_meV_per_magnetic_atom": -53}, {"order": "parallel spins", "energy_meV_per_magnetic_atom": 0}, {"order": "spins opposed in none of the Mn–Mn pairs at 2.78 Å, all at 3.65 Å and none at 3.94 Å", "energy_meV_per_magnetic_atom": 12.6}, {"order": "spins opposed in half of the Mn–Mn pairs at 2.78 Å, none at 3.65 Å and half at 3.94 Å", "energy_meV_per_magnetic_atom": 34}, {"order": "spins opposed in all of the Mn–Mn pairs at 2.78 Å, none at 3.65 Å and none at 3.94 Å", "energy_meV_per_magnetic_atom": 70}]}, "ground_state": {"method": "r²SCAN", "program": "dft", "energy_above_hull_meV_per_atom": 0}, "notes_on_the_results": {"notes": ["By their coarse meshes of k-points, the list's energies can be several meV off.", "Spins are opposed in half of the Mn–Mn pairs at 2.80 Å and in all at 3.64 Å.", "This is the lowest state found from nine collinear starts. The list's distances and energies, per Mn, are from rougher runs with fewer k-points, on the structure relaxed from parallel spins. With the two compared states relaxed and with the full k-points, this state lies 55 meV per Mn below parallel spins. The list leaves out further states, from +97 up."]}}